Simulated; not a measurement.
{"formula": "IrPSe", "space_group": "P2_13", "property": "elastic stiffness", "method": {"name": "r²SCAN, from the stresses under strains of about 1% with the atoms relaxed, at 0 K", "program": "dft", "known_error": "In our tests of r²SCAN on semiconductors and insulators without moments, the bulk modulus was typically 6% from the measured one (167 crystals), and the shear modulus 4%, mostly too high (57)."}, "notes": ["The constants are the independent ones, in Voigt's notation.", "The first three moduli are a polycrystal's, as Hill's means of Reuss's and Voigt's bounds, and they give the sound speeds and the Debye temperature. The hydrostatic bulk modulus is a single crystal's, in the limit of zero pressure. The minimum conductivity is Cahill's estimate of what vibrations alone would carry in the same solid fully disordered, at high temperature, and isn't the crystal's.", "An elastically stable crystal can still have unstable vibrations.", "The values leave out spin–orbit coupling.", "The remaining notes are on the crystal's structure and ground state.", "The gap in r²SCAN is typically 20 to 30% too narrow, by our tests."], "caution": "The crystal's structure or ground state is in some doubt; see the notes after the results.", "values": {"bulk_modulus_GPa": 187, "shear_modulus_GPa": 125, "young_modulus_GPa": 306, "poisson_ratio": 0.23, "elastically_stable": true, "elastic_constants_GPa": {"C11": 409, "C12": 76.2, "C44": 103}, "density_g_per_cm3": 10.1, "hydrostatic_bulk_modulus_GPa": 187, "bulk_modulus_bounds_GPa": [187, 187], "shear_modulus_bounds_GPa": [121, 128], "universal_anisotropy_index": 0.28, "bulk_over_shear_modulus": 1.5, "young_moduli_along_x_y_z_GPa": [385, 385, 385], "linear_compressibilities_along_x_y_z_per_TPa": [1.78, 1.78, 1.78], "longitudinal_sound_speed_km_per_s": 5.91, "transverse_sound_speed_km_per_s": 3.51, "mean_sound_speed_km_per_s": 3.89, "debye_temperature_K": 454, "minimum_lattice_thermal_conductivity_W_per_m_K": 1.1}, "measured": ["Measured: density 10.3 g/cm³ (pyrite type, 298 K, ordered, X-ray density)."], "structure": {"cell": {"a": 5.83}, "sites": [["Ir", "4a", 0.2642, 0.2642, 0.2642], ["P", "4a", 0.8649, 0.8649, 0.8649], ["Se", "4a", 0.6348, 0.6348, 0.6348]], "relaxed_in": "r²SCAN", "starting_structure": "a calculated one, made by putting other elements into a structure from the Materials Project or the Crystallography Open Database and relaxing it with the learned potential PET-OMat"}, "ground_state": {"method": "r²SCAN", "program": "dft", "energy_above_hull_meV_per_atom": 18, "magnetic_order": "none"}, "notes_on_the_results": {"notes": ["The remaining notes are on the crystal's structure and ground state.", "The crystal lies 18 meV per atom above another structure of this formula, one from our own calculations in space group Pca2_1."]}, "run_times": {"this_property": ["r²SCAN relaxation in a fixed cell for the elastic constants, 2 runs (12 atoms, 5×5×5 k-mesh, 4 steps): 12 to 14 s each on 16 vCPUs (AMD EPYC)."]}}